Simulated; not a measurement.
{"step": "NiH(tmeda)Cl* → Ni(tmeda)Cl* + H*", "abbreviations": {"tmeda": "tetramethylethylenediamine, C6H16N2"}, "face": "NiAl(110)", "about": "Part of a network of reactions for the thermal atomic layer deposition of NiAl on itself. The slab was cut from the crystal at rev-vdW-DF2's lattice (a = 2.881 Å), and is 6.2 Å thick, with its lowest 50% of atoms held and Al and Ni outermost. In rev-vdW-DF2 it had the lowest surface energy of 8 endings of 5 low-index faces that aren't polar, each in its smallest cell, at chemical potentials midway between those of the film's equilibria with its two neighbouring solids. In rev-vdW-DF2's tests of this slab with Cl, CO and an adatom, a finer k-mesh than the energies' moved an energy of adsorption by up to 0.02 eV (1.2%), a wider cell (where the site was the same) by 0.01 eV (1.1%), and more held layers by 0.04 eV (2.9%), where the percentages are of those energies' mean size.", "method": "Plane-wave PAW DFT in our DFT code. rev-vdW-DF2 made the structures and vibrations, from starts that learned potentials proposed, and r²SCAN+rVV10, optB88-vdW and RPBE are single points on those structures. optB88-vdW is close kin to rev-vdW-DF2, so their agreement shows little, and RPBE has no dispersion, so it binds large fragments too weakly. A star marks what is adsorbed. Each fragment is alone in its cell on a clean face, where a film that grows is crowded and rough. Energies are electronic, with no zero-point energy unless they say so. The slab is Al56Ni56, with its lowest 56 atoms held, in a cell of 1.64 nm² by 25 Å, with a dipole correction. Its k-mesh is 2×2 shifted for structures and 3×3 for energies, which are extrapolated from a Gaussian smearing of 0.2 eV. Each energy had a search for lower electronic states. rev-vdW-DF2's also tested for a magnet, and the other methods have spin only where it found one. Wavenumbers are with the slab held still, so by the reduced mass the stretch of a bond to one of its atoms is too low, by up to about half where that atom is much the lighter. Reactants and products are each at their lowest found, and apart, from runs that aren't among those timed here. Atoms count as bonded within 1.22 times the sum of their covalent radii plus 0.1 Å, and hollows of different stacking aren't told apart.", "search": "The learned potential PET-MAD began 18 scans and 40 guesses with the bonds half made, and refined the lowest, which it also tried at 24 other places. Another learned potential climbed from 32 copies of the lowest tops. DFT tried 2 of the lowest paths, and a lower one may exist. Moves between sites and conformers are taken to be faster than the step. One calculator jumped between all these structures, which is the likely cause of any warning on its trajectory's energy.", "known_errors": ["Against 15 barriers of small molecules on Ru, Rh, Ir and NiAl, derived from measurements (three are those of functionals that match molecular beams, one of them RPBE), the mean absolute error was 0.41 eV (46% of the mean size) in rev-vdW-DF2, 0.50 (55%) in r²SCAN+rVV10, 0.35 (39%) in optB88-vdW and 0.16 (18%) in RPBE. On average rev-vdW-DF2 put the 7 from the gas 0.56 eV (77%) too low, the 5 splittings on the surface 0.29 eV (31%) too low and the 3 recombinations 0.28 eV (22%) too high. In rev-vdW-DF2, 29 differences between them of over 0.2 eV (0.87 on average) were 58% off, and 86% had the right sign. So rev-vdW-DF2 missed our pass mark (0.2 eV and 25%, with differences under 50% off and 85% right in sign). RPBE met it. Trends between faces are barely tested. No measured case had a halogen, a precursor or a large ligand, or was on Mo or a silicide.", "In all 26 whole reactions that were checked against tabulated enthalpies (of metal halides, carbonyls and RuO₄), all four methods put the way from the gaseous precursor to the film too far uphill, by a mean 1.6 to 1.9 eV a molecule (47% to 57% of the mean size). Their spread doesn't show this error, and how it's shared among the steps is unknown.", "A random 162 steps were searched again on PET-MAD alone, about three times as hard and from another seed. In rev-vdW-DF2 its top was over 0.1 eV lower (about 14% of a typical barrier) in 24, and that much higher in 11. Only 10 of the lower ones were converged saddles that lead to the products, and those were at most 0.5 eV lower.", "As a test of the program alone, VASP made r²SCAN+rVV10 single points on the same structures for 1099 steps of smaller fragments without spin. Its barriers differed from our DFT code's by a mean 0.004 eV (0.6% of their mean size), and by at most 0.03."], "outcome": "The top is a saddle that was converged on DFT's forces, with a negative curvature along its mode. DFT relaxations from its two sides gave the structures before and after it. Those could stop at 0.05 eV/Å, so either may be a shelf and no true minimum.", "top_above_the_reactants_eV": {"rev-vdW-DF2": 0.5, "r²SCAN+rVV10": 0.5, "optB88-vdW": 0.54, "RPBE": 0.55, "range": "0.05 eV, 10% of their mean size (0.04 eV without RPBE)"}, "reaction_energy_eV": {"rev-vdW-DF2": 0.13, "r²SCAN+rVV10": 0.1, "optB88-vdW": 0.17, "RPBE": 0.24, "range": "0.14 eV, 87% of their mean size (0.07 eV without RPBE)", "signs": "agree"}, "rates": {"about": "By transition-state theory, at kT/h over the highest in free energy of the top and the two sides, with no tunnelling, diffusion or count of equivalent paths. Where two fragments meet, a constant is per site, and is to be multiplied by both coverages. The adsorbate's atoms vibrate harmonically on a rigid slab, with imaginary modes and those under 50 cm⁻¹ raised to that, which understates the entropy of what is loosely bound.", "°C": [200, 300, 400], "forward": {"rev-vdW-DF2_zero_point_change_to_the_top_eV": -0.09, "rev-vdW-DF2_prefactor_over_the_top_at_300_°C_per_s": "1.0e+13", "log10_rate_constant_per_s": {"rev-vdW-DF2": [8.5, 9.4, 10.0], "r²SCAN+rVV10": [8.6, 9.4, 10.0], "optB88-vdW": [8.1, 9.0, 9.7], "RPBE": [8.0, 8.9, 9.6], "range": [0.6, 0.5, 0.4], "range_without_RPBE": [0.5, 0.4, 0.3]}}, "backward": {"rev-vdW-DF2_zero_point_change_to_the_top_eV": -0.05, "rev-vdW-DF2_prefactor_over_the_top_at_300_°C_per_s": "2.0e+13", "log10_rate_constant_per_s": {"rev-vdW-DF2": [9.8, 10.5, 10.9], "r²SCAN+rVV10": [9.5, 10.2, 10.7], "optB88-vdW": [9.8, 10.5, 10.9], "RPBE": [10.4, 10.9, 11.3], "range": [0.9, 0.7, 0.6], "range_without_RPBE": [0.3, 0.3, 0.2]}}}, "in_rev-vdW-DF2": {"apart": {"NiH(tmeda)Cl*": "Ni to 1 Al and 2 Ni; Cl to 1 Al; H to 1 Ni", "Ni(tmeda)Cl*": "Ni to 2 Al and 2 Ni; N to 1 Al; Cl to 1 Ni", "H*": "H to 1 Al and 2 Ni"}, "along_the_path": {"before": {"eV_against_the_top_on_the_structures_mesh": -0.41, "parting_Ni1–H27_Å": 1.57, "bonded": "Ni to 2 Al and 1 Ni; Cl to 1 Ni; H to 1 Ni"}, "top": {"eV_against_the_top_on_the_structures_mesh": 0.0, "parting_Ni1–H27_Å": 2.17, "bonded": "Ni to 2 Al and 1 Ni; Cl to 1 Ni; H to 1 Al and 1 Ni"}, "after": {"eV_against_the_top_on_the_structures_mesh": -0.28, "parting_Ni1–H27_Å": 3.03, "bonded": "Ni to 2 Al and 2 Ni; Cl to 1 Al and 1 Ni; H to 1 Al and 2 Ni"}}, "at_the_top": {"bonds_to_the_slab_Å": {"Ni1–Al(s)": [2.36, 2.39], "Ni1–Ni(s)": [2.69], "Cl26–Ni(s)": [2.29], "H27–Ni(s)": [1.64], "H27–Al(s)": [2.0]}, "own_bonds_Å": {"Ni1–N6": 2.27, "C2–N6": 1.48, "N6–C7": 1.48, "N6–C11": 1.48, "C11–C14": 1.51, "Ni1–N17": 2.24, "C14–N17": 1.48, "N17–C18": 1.47, "N17–C22": 1.48, "Ni1–Cl26": 2.37}, "bader_charge_e": -1.02, "bader_charges_e": {"Ni1": -0.21, "C2": 0.3, "N6": -0.94, "C7": 0.29, "C11": 0.31, "C14": 0.31, "N17": -0.93, "C18": 0.3, "C22": 0.3, "Cl26": -0.57}, "work_function_eV": {"clean": 4.87, "with_it": 3.82}, "d_band_centre_of_the_bonded_atoms_when_clean_eV": -1.54, "largest_move_of_a_slab_atom_Å": 0.19, "wavenumbers_cm-1": "503i 37 42 57 76 97 103 120 144 150 163 186 193 215 217 226 248 261 285 312 314 362 396 435 443 450 470 580 641 762 783 920 937 988 995 1005 1026 1058 1079 1081 1108 1142 1163 1195 1222 1223 1267 1275 1295 1337 1370 1386 1389 1409 1415 1418 1421 1425 1429 1436 1439 1440 1445 1448 1457 2867 2872 2876 2883 2888 2897 2954 2978 2981 2985 2996 3001 3010 3031 3040 3054", "structure_Å": "Ni1 0.00 0.00 1.79; C2 -2.71 -0.19 3.41; H3 -3.28 -0.57 2.56; H4 -2.65 0.90 3.31; H5 -3.25 -0.45 4.35; N6 -1.36 -0.80 3.41; C7 -1.52 -2.27 3.44; H8 -2.07 -2.58 4.35; H9 -2.09 -2.60 2.55; H10 -0.54 -2.75 3.42; C11 -0.60 -0.40 4.61; H12 -1.19 -0.61 5.53; H13 0.31 -1.02 4.65; C14 -0.24 1.07 4.57; H15 0.26 1.36 5.51; H16 -1.15 1.68 4.49; N17 0.63 1.40 3.41; C18 0.50 2.84 3.13; H19 -0.53 3.06 2.82; H20 1.17 3.13 2.31; H21 0.75 3.44 4.03; C22 2.05 1.14 3.77; H23 2.18 0.10 4.08; H24 2.37 1.82 4.58; H25 2.68 1.31 2.89; Cl26 1.57 -1.71 2.25; H27 -1.90 0.54 0.89; Al(s) -1.07 -0.99 -0.08; Al(s) 1.32 0.86 -0.01; Ni(s) -1.11 1.58 -0.09; Ni(s) 1.33 -1.71 -0.02"}}, "notes": ["Whatever has over nine atoms other than H is in a wider cell than the rest. Each energy is taken against its own cell's clean slab.", "Past the top further bonds part, to give Ni(tmeda)* + Cl* + H*, so the path doesn't end at the equation's products, and any backward rate follows only from detailed balance."], "run_times": ["a search for a fragment's poses with the learned potential PET-MAD (139 atoms): 1,006 s on 16 vCPUs (AMD EPYC).", "a search for a step's saddles with the learned potential PET-MAD (139 atoms): 1,193 s on 16 vCPUs (Intel Xeon).", "rev-vdW-DF2 search for a saddle and its ends in our DFT code, with the learned potential PET-MAD choosing the steps, 2 runs (139 atoms): 1,211 to 1,606 s each on 16 vCPUs (AMD EPYC, Intel Xeon).", "rev-vdW-DF2 relaxation of a slab in our DFT code (112 atoms): 39 s on 16 vCPUs (AMD EPYC).", "rev-vdW-DF2 single point on a slab in our DFT code, with a search for lower electronic states, 3 runs (112 to 139 atoms): 30 to 896 s each on 16 vCPUs (AMD EPYC).", "r²SCAN+rVV10 single point on a slab in our DFT code, with a search for lower electronic states, 2 runs (112 to 139 atoms): 181 to 358 s each on 16 vCPUs (AMD EPYC, Intel Xeon).", "optB88-vdW single point on a slab in our DFT code, with a search for lower electronic states, 2 runs (112 to 139 atoms): 49 to 80 s each on 16 vCPUs (AMD EPYC).", "RPBE single point on a slab in our DFT code, with a search for lower electronic states, 2 runs (112 to 139 atoms): 39 to 65 s each on 16 vCPUs (AMD EPYC).", "searches for saddles and their ends with a learned potential, and not DFT (139 atoms): 10 s on one shared H100.", "rev-vdW-DF2 force constants of an adsorbate by finite differences in our DFT code, 5 runs (139 atoms): 760 to 2,580 s each on 16 vCPUs (AMD EPYC, Intel Xeon)."]}